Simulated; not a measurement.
{"property": "core-level binding energies and their shifts (XPS)", "surface": "bare Si(100), with buckled dimers (p(2×2))", "species": "HNEt2 (diethylamine), adsorbed whole. Its N is bonded to 1 Si of the surface.", "structure_from": "r²SCAN+rVV10 in our DFT code relaxed it, after a search with a learned potential. It's the lowest structure found in which the adsorbate stays whole, and its reactions, which may lead lower, weren't searched for. In that functional it lies at -2.03 eV from the clean slab and the free adsorbate.", "series": ["Core levels after adsorption of the secondary amines on bare Si(100), with buckled dimers (p(2×2)), changing the alkyl groups", "Core levels after adsorption of HNEt2 on Si(100), changing how the surface is ended"], "slab": "The slab was cut from the bulk crystal, with 7 atomic layers and an H-capped back. The lowest 2 layers and their H are held. Here its cell has 56 Si, 27 H, 4 C and N in all, on 1.18 nm², which makes 0.85 of the added species per nm². The p(2×2) buckling stands in for the real face's closely related c(4×2).", "definition": "A binding energy is the energy that takes one electron out of that atom's core shell, with the other electrons relaxed and the nuclei held, as in the main line of an X-ray photoelectron spectrum (XPS). It counts from the clean face's vacuum level, with the substrate's own lines held where they are on the clean face, as spectra are aligned in practice. A measured spectrum counts from the sample's Fermi level, and so lies several eV lower, so it's the distances between the lines here, the substrate's included, that compare with one. A shift is this line less the other, so that a positive one is a higher binding energy. Its initial-state part is the change in the depth of the shell's Kohn–Sham level without a hole, and its final-state part is the rest, which is negative where the hole is better screened. Satellites, multiplets and vibrations are left out.", "method": "Plane-wave PAW DFT in VASP 6.6.1, in r²SCAN, HSE06 and PBEsol, all on that one structure, with a cutoff of 450 eV, real-space projectors, Gaussian smearing of 0.05 eV, a shifted 2×2 mesh, and the Coulomb kernel cut off across the vacuum. The PAW files are Si_GW, H, C and N_GW. Each energy is the difference of two self-consistent total energies, with and without the hole (ΔSCF). The hole is spherical and has no spin, and the rest of the core is frozen. The runs have no spin. The electron leaves the slab. Our own classical correction turns the thin slab, with a hole in every cell, into a thick solid with one hole. It treats the hole as a charge in a layered dielectric (after Komsa and Pasquarello, Phys. Rev. Lett. 110, 095505, 2013), whose permittivity is the slab's own answer to a field in r²SCAN. With a hole the bands' fillings are held, with few or no empty bands, so VASP's warnings of too few bands and of their order are expected. The energy is minimised until a step gains under 3 meV, or for at most 16 steps (twice, if those still gain over 30), in PBEsol from the ground state's orbitals, and then in each other functional from the last one's. That aims at the state which grows out of the ground state, though where the hole pulls an empty level down, electrons can drift into it. HSE06 took one point of that mesh, plus r²SCAN's change from there to the whole mesh. Charges are Bader's, from critic2, and count the hole's own. They're only a rough guide to a shift, since a hole makes its atom's basin swell, and the border between two atoms of one element moves easily. So a species' gain of Bader electrons overstates what the hole draws from the slab, most of all where its atom is bonded to the surface. A bond here is a distance within about 0.4 Å of the sum of two covalent radii.", "scale": "The calculation gives only differences, so each functional is made to match one measured line of each element, which no shift depends on: N 1s at 405.52 eV in NH3 gas (as given by Jana and Herbert, 2023); C 1s at 290.84 eV in CH4 gas (as given by Wang and Chong, 2025); Si 2p3/2 at 107.1 eV in SiH4 gas (our estimate from the 107.3 eV that Ozaki et al., 2016 give for Si 2p, which we take for the doublet's centre).", "known_errors": "Our lab check was on bare and ended faces of Si, Ge, diamond and SiC, small organic molecules on Si and Ge, and bare III–V faces. r²SCAN missed 31 measured shifts between two lines of one element in one sample by 0.12 eV on average, or 25% of their mean size (HSE06 by 0.12 eV and PBEsol by 0.14 eV), and by 0.6 at most, and had the right sign in 24 of the 25 of 0.2 eV or more. It missed 6 distances between lines of unlike elements by 0.17 eV on average, or 0.06% (HSE06 by 0.16 eV and PBEsol by 0.24 eV), and by 0.3 at most. In a change of those from one species or surface to another it missed by 0.23 eV, or 25% of the changes' mean size. That met our own marks. On the molecules by which we chose the PAW files, r²SCAN's shifts differed on average from those of all-electron PySCF, whose whole core relaxes, by 0.04 eV for N (1%; 8 molecules; 0.02 eV in the final-state part alone), 0.05 eV for C (1%; 10 molecules; 0.03 eV in the final-state part alone) and 0.18 eV for Si (7%; 6 molecules; 0.11 eV in the final-state part alone). In tests on a few insulators and semiconductors, a line moved by 0.03 eV on average and 0.16 at most with the holes twice as far apart, at the same coverage (21 holes, in PBEsol); by 0.03 eV on average and 0.10 at most with a thicker slab (9 holes, in PBEsol); by 0.01 eV on average and 0.08 at most with a finer k-mesh (15 holes, in PBEsol); by 0.03 eV on average and 0.13 at most with a cutoff of 600 eV and exact projectors (9 holes, in r²SCAN). No shift of a surface species from a free molecule was checked against measurements, and such a one also has the error of the face's vacuum level. The lines are for this coverage, and include the field of the species in the other cells. In three PBEsol tests outside metals, a quarter of the coverage moved a line by 0.14 to 0.37 eV, or 14 to 27% of the species' change to the vacuum level. A line also depends on its structure: bonds 0.02 Å shorter moved one molecule's Hf 4f by 0.22 eV.", "substrate": {"about": "Its own lines are of a hole on one atom near the clean slab's middle, which is only 4 Å under its outermost atoms, moved by their initial-state shifts to the mean of that element's atoms there.", "binding_energy_eV": {"Si 2p3/2": {"r²SCAN": 104.24, "HSE06": 104.29, "PBEsol": 104.34}}, "standard_deviation_of_those_atoms'_levels_in_r²SCAN_eV": {"Si": 0.17}, "electronic_permittivity_in_the_slab's_middle_in_r²SCAN": 12.7, "change_of_the_vacuum_level_from_the_clean_face's_in_r²SCAN_eV": -1.21}, "lines": [{"line": "N 1s", "atom": "N1", "which_is": "N in HNEt2, bonded to H and 2 C, and to Si of the surface", "atoms_like_it_with_itself": 1, "bond_lengths_ang": {"H": [1.03], "C": [1.5, 1.51], "surface Si": [1.93]}, "height_over_the_clean_face's_outermost_heavy_atom_ang": 1.4, "binding_energy_eV": {"r²SCAN": 406.05, "HSE06": 406.09, "PBEsol": 406.02}, "shifts": [{"from": "free HNEt2's N bonded to H and 2 C", "eV": {"r²SCAN": 1.61, "HSE06": 1.62, "PBEsol": 1.48}, "initial-state_part_in_r²SCAN_eV": 3.99, "final-state_part_in_r²SCAN_eV": -2.38}], "in_r²SCAN": {"bader_charge_without_and_with_the_hole_e": [-1.34, -1.3], "species'_gain_of_bader_electrons_with_the_hole": 0.22, "correction_for_the_hole's_images_already_included_eV": 2.72}}, {"line": "C 1s", "atom": "C2", "which_is": "C in HNEt2, bonded to 2 H, N and C", "atoms_like_it_with_itself": 2, "bond_lengths_ang": {"H": [1.09, 1.09], "N": [1.5], "C": [1.51]}, "height_over_the_clean_face's_outermost_heavy_atom_ang": 1.4, "binding_energy_eV": {"r²SCAN": 291.5, "HSE06": 291.53, "PBEsol": 291.4}, "shifts": [{"from": "free HNEt2's C bonded to 2 H, N and C", "eV": {"r²SCAN": 0.25, "HSE06": 0.25, "PBEsol": 0.11}, "initial-state_part_in_r²SCAN_eV": 2.19, "final-state_part_in_r²SCAN_eV": -1.94}], "in_r²SCAN": {"bader_charge_without_and_with_the_hole_e": [0.26, -0.81], "species'_gain_of_bader_electrons_with_the_hole": 0.18, "correction_for_the_hole's_images_already_included_eV": 2.74}}, {"line": "C 1s", "atom": "C3", "which_is": "C in HNEt2, bonded to 3 H and C", "atoms_like_it_with_itself": 2, "bond_lengths_ang": {"H": [1.09, 1.09, 1.09], "C": [1.51]}, "height_over_the_clean_face's_outermost_heavy_atom_ang": 2.7, "binding_energy_eV": {"r²SCAN": 290.66, "HSE06": 290.65, "PBEsol": 290.58}, "shifts": [{"from": "free HNEt2's C bonded to 3 H and C", "eV": {"r²SCAN": 0.12, "HSE06": 0.09, "PBEsol": 0.0}, "initial-state_part_in_r²SCAN_eV": 1.72, "final-state_part_in_r²SCAN_eV": -1.6}], "in_r²SCAN": {"bader_charge_without_and_with_the_hole_e": [0.02, -1.09], "species'_gain_of_bader_electrons_with_the_hole": 0.16, "range_of_the_like_atoms'_initial-state_shifts_from_this_one_eV": [0.0, 0.08], "correction_for_the_hole's_images_already_included_eV": 2.99}}, {"line": "Si 2p3/2", "atom": "Si4", "which_is": "surface Si bonded to 3 Si, and to N of the species", "atoms_like_it_with_itself": 1, "bond_lengths_ang": {"Si": [2.36, 2.37, 2.42], "species N": [1.93]}, "height_over_the_clean_face's_outermost_heavy_atom_ang": -0.4, "binding_energy_eV": {"r²SCAN": 104.94, "HSE06": 105.01, "PBEsol": 104.99}, "shifts": [{"from": "the substrate's own line", "eV": {"r²SCAN": 0.7, "HSE06": 0.72, "PBEsol": 0.65}, "initial-state_part_in_r²SCAN_eV": 0.56, "final-state_part_in_r²SCAN_eV": 0.14}], "in_r²SCAN": {"bader_charge_without_and_with_the_hole_e": [0.3, -0.56], "correction_for_the_hole's_images_already_included_eV": 2.4}}], "agreement_of_the_functionals": {"shifts_whose_sign_they_agree_on": 3, "shifts_whose_sign_they_disagree_on": 0, "other_shifts_within_0.1_eV_of_zero_in_one_or_more": 1, "their_mean_span": "0.12 eV, or 17% of the shifts' mean size"}, "clean_face's_top_atoms'_binding_energies_in_r²SCAN_eV": ["Si bonded to 3 Si, 0.0 Å deep: 103.74", "Si bonded to 4 Si, 1.5 Å deep: 104.27", "Si bonded to 3 Si, 0.7 Å deep: 104.46"], "structure": {"about": "In Å, with z along the outward normal. The atoms with lines are numbered, and the rest of the species and the slab's nearest atoms follow.", "cell_ang": [[10.872, 0.0, 0.0], [0.0, 10.872, 0.0], [0.0, 0.0, 24.0]], "atoms": ["N1 0.00 0.00 0.00", "C2 -1.02 1.10 0.02", "C3 -1.07 1.84 1.34", "Si4 0.36 -0.65 -1.79", "C 0.69 -1.06 2.16", "C -0.29 -1.09 1.00", "H 1.70 -1.22 1.80", "H 0.65 -0.11 2.69", "H 0.45 -1.86 2.86", "H -0.22 -2.05 0.48", "H -1.32 -0.97 1.32", "H 0.89 0.43 0.26", "H -1.98 0.64 -0.23", "H -0.76 1.78 -0.79", "H -1.80 2.65 1.25", "H -1.37 1.20 2.17", "H -0.10 2.28 1.57", "Si 1.23 1.26 -2.88", "Si -1.58 -1.52 -2.80", "Si 2.05 -2.32 -1.36", "Si 2.86 2.21 -1.40", "Si -3.48 3.18 -1.42", "Si -2.55 -3.20 -1.40", "Si -1.78 4.06 -2.84", "Si -0.28 -2.74 -4.34", "Si 2.46 -0.04 -4.39", "Si -0.27 2.68 -4.08", "Si 1.10 -3.95 -2.82", "Si 3.66 -1.40 -2.85"]}, "run_times": ["the ground state of a slab in VASP, in PBEsol and then r²SCAN, with its answer to a field (88 atoms): 665 s on 16 vCPUs (AMD EPYC).", "the ground state of a slab in VASP, in PBEsol and then r²SCAN and then HSE06 (88 atoms): 612 s on 16 vCPUs (AMD EPYC).", "a core hole of a slab in VASP, in PBEsol and then r²SCAN, 4 runs (88 atoms): 188 to 280 s each on 16 vCPUs (AMD EPYC, Intel Xeon).", "a core hole of a slab in VASP, in PBEsol and then r²SCAN and then HSE06, 4 runs (88 atoms): 435 to 499 s each on 16 vCPUs (AMD EPYC)."]}